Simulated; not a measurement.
{"formula": "NdAlGe", "space_group": "I4_1md", "property": "sound speeds, the Debye temperature, and rough estimates of the thermal conductivity", "method": {"name": "Christoffel's equation for sound, starting from the crystal as relaxed in rev-vdW-DF2", "program": "VASP 6.6.1", "run_in": "rev-vdW-DF2", "by_quantity": ["Debye temperature, longitudinal speed of sound, transverse speed of sound: rev-vdW-DF2, from the elastic constants"], "in_general": "The elastic constants, from strained cells in the ground state's own method, give the speeds and the Debye temperature. Cahill's model gives the conductivity of a glass, and Slack's formula a rough one for the crystal, with no scattering calculated and the anharmonicity guessed from Poisson's ratio. In our test on 51 measured crystals, with r²SCAN's elastic constants, Slack's was typically off by a factor of 2.6, either way. The ground state's own program gives the stresses. Our own scripts fit the elastic constants to them, and apply the published formulas.", "caveats": ["Our PAW files hold the 4f electrons of Nd in the core, as those of a trivalent ion, so its 4f moments and levels are left out unless a method treats that shell by name."]}, "values": {"longitudinal_sound_speed_of_a_polycrystal_in_km/s": 5.02, "shear_sound_speed_of_a_polycrystal_in_km/s": 3.0, "Debye_mean_of_the_sound_speeds_in_km/s": 3.31, "highest_sound_speed_in_any_direction_in_km/s": 5.34, "lowest_sound_speed_in_any_direction_in_km/s": 2.52, "acoustic_impedance_of_a_polycrystal_in_MRayl": 30.7, "Debye_temperature_from_the_elastic_constants_in_K": 351, "least_lattice_thermal_conductivity_at_300_K_by_Cahill's_model_in_W/(m_K)": 0.72, "lattice_thermal_conductivity_at_300_K_by_Slack's_formula_in_W/(m_K)": null}, "structure": {"cell": {"a": 4.245, "c": 14.702}, "sites": [["Nd", "4a", 0, 0, 0], ["Al", "4a", 0, 0, 0.4156], ["Ge", "4a", 0, 0, 0.5814]], "relaxed_in": "rev-vdW-DF2", "starting_structure": "a calculated one from the Materials Project"}, "notes_on_the_results": {"notes": ["Sound, from the elastic constants by VASP's rev-vdW-DF2: in a polycrystal 5.02 km/s lengthwise and 3.00 in shear, from a bulk modulus of 80.5 GPa, a shear modulus of 55.1 GPa and a density of 6.11 g/cm³. Its acoustic impedance is 30.7 MRayl.", "The three waves' speeds in km/s are 4.55, 3.41 and 3.12 along a; 5.34, 3.12 and 3.12 along c. Over all directions they range from 2.52 to 5.34.", "Debye temperature: 351 K, from a mean speed of 3.31 km/s, which is over the single crystal's directions and weights the slowest waves most.", "Cahill's model gives 0.72 W/(m K) at 300 K for the conductivity that its lattice would have as a glass, which is roughly the least that it could have.", "In rev-vdW-DF2 it is a metal, whose electrons carry and scatter heat, so Slack's estimate is left out."]}, "run_times": {"this_calculation": ["The learned potential PET-OMat, finite-difference Hessian to precondition DFT's relaxation, 4 runs (6 atoms): 7 to 9 s each on 4 vCPUs (Intel Xeon), summing to 31 s.", "VASP, rev-vdW-DF2 relaxation in a fixed cell for the elastic constants, 4 runs (6 atoms, 16×16×16 k-mesh): from 10 min (2 steps) to 30 min (3 steps) on 16 vCPUs (AMD EPYC), summing to 82 min.", "Together these used 22 vCPU-hours."]}}